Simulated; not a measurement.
{"material": "amorphous Al₅₃Y₄₇ oxide", "family": "amorphous high-κ oxides", "design": {"base": "Al", "second": "Y", "second_percent": 47, "third": null, "third_percent": 0, "fourth": null, "fourth_percent": 0, "nitrogen": 0}, "nominal_atomic_percent": {"Al": 21.2, "O": 60.0, "Y": 18.8}, "method": "One cell of this glass, which learned potentials quenched from the melt and DFT then relaxed. One cell's values scatter about the glass's. Springs kept the hot anions from pairing. So fast a quench leaves more disorder than a real glass has, and the composition may really crystallise or unmix. VASP then calculated the cells in r²SCAN+rVV10 at one k-point, without spin. A cell counts as relaxed if no force is over 0.15 eV/Å. A learned potential proposes how the ions follow a strain or a field, and directions in which it slides are pinned. That can leave one cell's modulus a fifth too high. The moduli are Voigt's averages, an upper bound. Neighbours are counted within 1.32 times the cation's usual distance to its three nearest anions, and their means are over the cations. The mean bond length averages each kind of bond's median. The formation energy is from the elements' crystals and molecules, whose runs had their own cutoff and k-meshes, with no correction. The electrons' responses are plain r²SCAN's. The spectrum is of independent electrons on a finer mesh, with the empty bands raised by HSE06's shift. Tauc's line is fitted where α is 30,000 to 200,000 per cm, and no gap is given where it ends well below the cells' lowest transitions. The index is at 633 nm, from ε∞ in a finite field, with that spectrum's dispersion.", "check_against_measurements": {"summary": "Against measurements on dense films and bulk glasses of oxides and oxynitrides, this method's mean error, and its root-mean-square error in a change, were: density 1% low and 5% (45 cases); Young's modulus 18% low and 21% (29 cases); index 1% high and 3% (34 cases); dielectric constant κ 3% low and 37% (76 cases); Tauc gap 13% low and 23% (31 cases, and 1 with no value). Over amorphous materials of all sorts, they were 1% high and 2% for 50 bond lengths, and 1% high and 13% for 53 coordination numbers. No formation energy or thermal conductivity was compared.", "properties": {"density": {"bar": "met", "least_change_taken_as_resolved": "12%"}, "Young's modulus": {"bar": "missed, with an error in a change of 21% (23% among films), against a bar of 11% and 64% for predicting no change", "least_change_taken_as_resolved": "26%"}, "refractive index": {"bar": "missed, with an error in a change of 4.1% among films, against a bar of 3.5% and 19% for predicting no change", "least_change_taken_as_resolved": "7%"}, "dielectric constant κ": {"bar": "missed, with an error in a change of 37% (45% among films), against a bar of 15% and 90% for predicting no change", "least_change_taken_as_resolved": "57%"}, "Tauc gap": {"bar": "missed, with an error in a change of 23%, against a bar of 9% and 39% for predicting no change", "least_change_taken_as_resolved": "26%"}, "mean bond length": {"bar": "missed, with an error in a change of 2.7% among films, against a bar of 2% and 22% for predicting no change", "least_change_taken_as_resolved": "4%"}, "mean coordination number": {"bar": "missed, with an error in a change of 13% (15% among films), against a bar of 10% and 69% for predicting no change", "least_change_taken_as_resolved": "17%"}}}, "atoms_in_the_cell": {"Al": 21, "O": 60, "Y": 19}, "density_g_per_cm3": 4.318, "youngs_modulus_gpa": 136.29, "mean_coordination": 5.475, "mean_bond_length_angstrom": 2.088, "formation_energy_ev_per_atom": -3.556, "static_dielectric_constant": 13.199, "refractive_index": 1.847, "tauc_gap_ev": 5.633, "bulk_modulus_gpa": 98.334, "shear_modulus_gpa": 53.7, "electronic_dielectric_constant": 3.337, "hse06_gap_between_levels_at_gamma_ev": 5.409, "failures": [], "structure_from_the_learned_potential": {"cubic_cell_side_angstrom": 10.756, "positions_angstrom": {"Al": [[9.935, 0.05, 10.606], [1.554, 0.155, 2.095], [8.506, 8.792, 9.2], [7.16, 6.843, 0.787], [6.451, 0.244, 4.679], [9.752, 2.008, 2.256], [2.087, 3.774, 8.475], [9.732, 3.551, 8.196], [1.546, 4.604, 1.828], [5.973, 5.94, 5.439], [6.083, 4.771, 3.128], [7.199, 8.287, 3.439], [3.062, 5.64, 6.571], [1.505, 2.063, 0.09], [8.852, 6.489, 7.084], [6.489, 8.388, 6.655], [2.591, 6.663, 9.211], [5.257, 8.293, 9.456], [1.66, 10.414, 4.824], [3.226, 4.996, 3.768], [9.018, 5.076, 2.256]], "O": [[4.856, 5.866, 3.873], [0.647, 1.815, 1.711], [8.963, 8.301, 3.579], [7.765, 9.208, 7.598], [5.657, 1.186, 1.145], [7.292, 5.691, 2.317], [2.323, 0.943, 3.576], [8.963, 6.674, 0.954], [0.463, 10.096, 3.379], [9.282, 7.205, 8.684], [0.598, 10.05, 0.717], [0.271, 10.036, 6.07], [8.57, 3.876, 9.526], [6.851, 2.925, 7.063], [3.59, 3.368, 4.279], [6.42, 7.653, 4.917], [2.391, 3.528, 0.725], [4.797, 5.237, 6.628], [7.881, 0.949, 5.46], [2.766, 0.862, 0.634], [9.006, 4.745, 7.07], [2.352, 2.174, 9.1], [1.397, 4.371, 3.568], [5.05, 8.263, 7.717], [8.631, 3.352, 1.965], [6.921, 8.172, 10.025], [5.475, 3.295, 9.794], [3.024, 5.655, 2.071], [5.343, 3.723, 1.967], [7.084, 6.535, 6.937], [5.9, 9.99, 5.993], [2.829, 9.455, 2.033], [10.132, 2.337, 6.988], [0.011, 1.512, 9.924], [10.114, 7.242, 6.185], [7.178, 0.799, 9.726], [2.864, 9.163, 5.061], [2.16, 9.795, 8.431], [1.029, 7.33, 2.893], [4.824, 1.113, 7.634], [9.994, 1.876, 4.039], [6.319, 5.711, 10.467], [0.449, 4.288, 8.823], [8.886, 9.328, 0.161], [10.013, 9.958, 8.847], [3.097, 5.0, 9.206], [6.431, 8.087, 1.86], [2.223, 0.937, 6.129], [7.103, 10.088, 3.368], [9.386, 4.966, 4.003], [3.89, 7.368, 10.156], [2.272, 6.899, 7.515], [10.687, 4.944, 1.356], [5.297, 1.465, 4.417], [1.134, 7.316, 9.961], [2.417, 3.943, 6.742], [2.561, 6.158, 4.972], [6.642, 4.369, 4.767], [8.847, 0.871, 1.202], [4.771, 9.869, 10.097]], "Y": [[8.518, 3.214, 5.345], [1.425, 2.585, 4.834], [2.603, 9.336, 10.636], [0.479, 8.377, 7.71], [9.43, 10.339, 4.604], [10.275, 8.425, 1.836], [0.261, 6.231, 4.503], [0.727, 0.775, 7.914], [7.28, 2.59, 0.367], [4.37, 4.882, 0.303], [6.717, 4.645, 8.469], [10.223, 5.767, 10.151], [7.053, 0.702, 7.599], [3.792, 10.022, 6.886], [3.131, 7.833, 3.312], [4.788, 2.844, 6.096], [4.172, 1.868, 2.599], [6.842, 10.124, 0.832], [4.477, 1.324, 9.84]]}}, "structure_relaxed_by_dft": {"cubic_cell_side_angstrom": 10.734, "positions_angstrom": {"Al": [[9.901, 0.067, 10.58], [1.549, 0.17, 2.085], [8.485, 8.777, 9.18], [7.143, 6.832, 0.773], [6.444, 0.228, 4.662], [9.734, 2.012, 2.27], [2.082, 3.765, 8.453], [9.707, 3.531, 8.203], [1.535, 4.628, 1.818], [5.961, 5.919, 5.427], [6.073, 4.751, 3.117], [7.19, 8.236, 3.42], [3.051, 5.638, 6.565], [1.488, 2.077, 0.085], [8.834, 6.476, 7.074], [6.476, 8.36, 6.635], [2.583, 6.644, 9.196], [5.249, 8.262, 9.434], [1.659, 10.404, 4.81], [3.217, 4.992, 3.76], [8.993, 5.068, 2.27]], "O": [[4.852, 5.85, 3.861], [0.647, 1.824, 1.711], [8.959, 8.241, 3.567], [7.756, 9.181, 7.568], [5.64, 1.173, 1.14], [7.275, 5.691, 2.318], [2.314, 0.945, 3.572], [8.939, 6.676, 0.944], [0.455, 10.074, 3.37], [9.264, 7.189, 8.673], [0.601, 10.045, 0.703], [0.287, 10.022, 6.064], [8.546, 3.864, 9.529], [6.837, 2.907, 7.05], [3.587, 3.363, 4.264], [6.409, 7.628, 4.903], [2.345, 3.566, 0.676], [4.784, 5.218, 6.61], [7.873, 0.928, 5.445], [2.757, 0.883, 0.64], [8.986, 4.734, 7.08], [2.346, 2.162, 9.073], [1.404, 4.378, 3.555], [5.041, 8.231, 7.698], [8.59, 3.344, 1.995], [6.912, 8.153, 10.001], [5.456, 3.28, 9.77], [3.032, 5.647, 2.059], [5.347, 3.703, 1.948], [7.068, 6.517, 6.919], [5.877, 9.955, 5.971], [2.837, 9.463, 2.04], [10.092, 2.327, 6.98], [10.726, 1.539, 9.901], [10.093, 7.24, 6.177], [7.18, 0.789, 9.714], [2.859, 9.144, 5.041], [2.154, 9.78, 8.429], [1.053, 7.315, 2.854], [4.818, 1.105, 7.618], [9.985, 1.872, 4.045], [6.307, 5.697, 10.434], [0.451, 4.277, 8.813], [8.868, 9.312, 0.161], [9.982, 9.956, 8.827], [3.117, 4.992, 9.144], [6.4, 8.061, 1.848], [2.232, 0.945, 6.116], [7.104, 10.04, 3.362], [9.378, 4.959, 4.018], [3.882, 7.348, 10.143], [2.259, 6.904, 7.503], [10.637, 4.936, 1.371], [5.294, 1.453, 4.408], [1.132, 7.285, 9.964], [2.387, 3.944, 6.715], [2.56, 6.159, 4.961], [6.634, 4.351, 4.755], [8.838, 0.873, 1.214], [4.762, 9.84, 10.069]], "Y": [[8.507, 3.191, 5.342], [1.414, 2.597, 4.825], [2.604, 9.306, 10.626], [0.474, 8.368, 7.706], [9.406, 10.274, 4.606], [10.268, 8.407, 1.811], [0.259, 6.255, 4.485], [0.732, 0.779, 7.893], [7.254, 2.591, 0.378], [4.358, 4.87, 0.293], [6.694, 4.633, 8.448], [10.19, 5.747, 10.135], [7.041, 0.697, 7.584], [3.779, 9.994, 6.872], [3.157, 7.823, 3.305], [4.774, 2.827, 6.083], [4.165, 1.852, 2.599], [6.827, 10.1, 0.836], [4.465, 1.314, 9.82]]}}, "run_times": ["melt and quench on the learned potential PET-MAD-S 1.6 (with VASP's single points, to correct its pressure), 6 runs (100 atoms): 2,817 to 8,930 s each on 4 vCPUs (AMD EPYC, Intel Xeon).", "r²SCAN+rVV10 relaxation in VASP, 6 runs (100 atoms): 352 to 1,334 s each on 16 vCPUs (AMD EPYC, Intel Xeon).", "r²SCAN response to a field in VASP, 4 runs (100 atoms): 1,122 to 1,888 s each on 16 vCPUs (AMD EPYC, Intel Xeon).", "r²SCAN+rVV10 force constants in VASP, 4 runs (100 atoms): 449 to 742 s each on 16 vCPUs (AMD EPYC).", "r²SCAN+rVV10 elastic constants in VASP, 6 runs (100 atoms): 726 to 1,577 s each on 16 vCPUs (AMD EPYC, Intel Xeon).", "HSE06 levels in VASP, 4 runs (100 atoms): 194 to 300 s each on 16 vCPUs (AMD EPYC, Intel Xeon).", "r²SCAN optical spectrum in VASP, 4 runs (100 atoms): 427 to 1,645 s each on 16 vCPUs (AMD EPYC, Intel Xeon)."]}